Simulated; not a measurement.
{"formula": "Sr2InZrS5", "space_group": "Cmc2_1", "property": "effective masses", "method": {"name": "r²SCAN without spin–orbit coupling or phonons, as the bare bands' conductivity masses, averaged over each edge's carriers at 300 K", "program": "The DFT code and BoltzTraP2 26.3.1", "known_error": "We have no test on magnets or on bands as narrow as its holes', whose masses depend strongly on the functional, and whose real carriers often hop as small polarons."}, "notes": ["A carrier's mass is the harmonic mean over directions.", "The distance to the next band is the least at one k-point, among the states within 0.1 eV of the edge.", "The masses are averaged over magnetic domains.", "Spin–orbit coupling on its heavy atoms can change the masses markedly.", "The moments are held in their order, which a real crystal may have lost at 300 K. Another order, even of nearly the same energy, can halve or double a heavy mass.", "The magnetic cell is 4 times as large as the crystal's primitive cell. That folds the bands, so the next band can be the same one, brought from another wavevector.", "The remaining notes are on the crystal's structure and ground state.", "A non-collinear magnetic order, of which none was calculated, may be lower.", "r²SCAN can choose the wrong magnetic order, or give one to a crystal that really has none."], "caution": "Some of these results are doubtful; see the notes after them.", "structure": {"cell": {"a": 3.928, "b": 17.223, "c": 12.577}, "sites": [["Sr", "4a", 0, 0.1191, 0], ["Sr", "4a", 0, 0.1411, 0.4079], ["In", "4a", 0, 0.4883, 0.2428], ["Zr", "4a", 0, 0.2147, 0.694], ["S", "4a", 0, 0.0615, 0.6474], ["S", "4a", 0, 0.2853, 0.0547], ["S", "4a", 0, 0.3071, 0.3315], ["S", "4a", 0, 0.3664, 0.6925], ["S", "4a", 0, 0.4935, 0.9319]], "relaxed_in": "r²SCAN", "starting_structure": "a calculated one from the Alexandria database"}, "values": {"electron_mass_mₑ": 0.58, "electron_masses_by_direction_mₑ": {"along a": 0.51, "along c": 0.58, "along b": 0.7}, "electron_density_of_states_mass_mₑ": 0.55, "effective_density_of_conduction_states_at_300_K_per_cm3": 1e+19, "distance_to_the_next_conduction_band_of_its_spin_eV": 0.1, "hole_mass_mₑ": 8.0, "hole_masses_by_direction_mₑ": {"along c": 5.6, "along b": 6.9, "along a": 19}, "hole_density_of_states_mass_mₑ": 5.3, "effective_density_of_valence_states_at_300_K_per_cm3": 3e+20, "distance_to_the_next_valence_band_of_its_spin_eV": 0.0}, "ground_state": {"method": "r²SCAN", "program": "dft", "energy_above_hull_meV_per_atom": 94, "magnetic_order": "antiferromagnetic"}, "notes_on_the_results": {"notes": ["The gap of these bands, 0.10 eV, is well under HSE06's, 0.56, so their edges may be other states than the real ones, or have other shapes.", "The remaining notes are on the crystal's structure and ground state.", "The crystal's relaxation moved far from the starting structure.", "In its magnetic order, a distortion shifts atoms by up to 0.05 Å, which is averaged out in the structure that is given.", "Calculated moments can open a gap as narrow as this crystal's in one that is really a metal, as r²SCAN's do in TaSe₂, though a real gap may also be wider."]}, "run_times": {"this_property": ["r²SCAN single point with band energies, 8 runs (72 atoms, 80 k-points, spin-polarised): from 6.3 min (bands at 22 k-points) to 23 min (bands at 160 k-points) on 16 vCPUs (AMD EPYC), summing to 2.6 h.", "BoltzTraP2, band interpolation and Boltzmann transport (72 atoms, 24 bands, 434 irreducible k-points): 6 s on 4 vCPUs (AMD EPYC).", "Together these used 41 vCPU-hours."]}}